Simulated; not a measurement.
{"formula": "Rb2MnZr3S8", "space_group": "R3m", "property": "relaxed structure and formation energy", "method": {"name": "r²SCAN+rVV10", "program": "dft"}, "notes": ["A learned potential took the relaxation's first steps, and DFT finished it. No distortion of lower symmetry was looked for, except any that an order of spins or orbitals brings, so the crystal may be unstable against one.", "The hull is built from a list of measured and predicted phases of these elements, in the same method. Most of those were relaxed by a learned potential and then loosely by DFT, which in a few left the potential's cell as it was.", "In our tests the cohesive energies of 22 transition metals missed by 0.4 eV per atom on average, and a compound carries its elements' errors in proportion.", "A label such as Rb1 counts that element's sites, in the structure's order.", "Our list of phases has no other structure of this formula, so none was compared.", "Its gap is called direct or indirect in the zone of the magnetic cell, which is twice as large as the crystal's primitive cell and folds its bands.", "Without a U, the gap in r²SCAN+rVV10 of a compound with moments on an open d shell can be several times too narrow.", "r²SCAN+rVV10 can choose the wrong magnetic order, or give one to a crystal that really has none."], "values": {"formation_energy_eV_per_atom": -1.678, "energy_above_hull_meV_per_atom": 14, "cohesive_energy_eV_per_atom": 5.08, "band_gap_eV": 0.79, "gap_is_direct": false, "least_direct_gap_eV": 0.83, "density_g_per_cm3": 3.22, "volume_Å3_per_atom": 27.81, "magnetic_order": "antiferromagnetic", "kind_of_order_is_decided_in_this_method": true, "net_moment_μB_per_formula_unit": 0.0, "dimensions_of_bonding": 3, "is_polar": true, "nearest_neighbours_Å": {"Mn–S": 2.56, "Zr–S": 2.56, "Rb–S": 3.05}, "neighbours": {"Rb1": "6 S (3 at 3.38 and 3 at 3.40 Å)", "Rb2": "4 S (1 at 3.05 and 3 at 3.17 Å) [RbS₄, with angles of 73 and 137°]", "Mn": "6 S (3 at 2.56 and 3 at 2.65 Å) [MnS₆ octahedron, angles 87 to 95°]", "Zr": "6 S (2 at 2.56, 3 at 2.57 and 1 at 2.58 Å) [ZrS₆ octahedron, angles 86 to 93°]", "S1": "3 Zr at 2.57 Å and 1 Rb at 3.05 Å", "S2": "3 Zr at 2.58 Å", "S3": "2 Zr at 2.57 Å, 1 Mn at 2.65 Å and 2 Rb at 3.17 and 3.40 Å", "S4": "1 Mn at 2.56 Å, 2 Zr at 2.56 Å and 1 Rb at 3.38 Å"}, "shortest_distances_of_other_pairs_Å": {"Zr–Zr": 3.66, "Mn–Zr": 3.72, "Rb–Mn": 3.83}, "lowest_mixture_of_other_formulas": [{"formula": "Rb2MnZr2S6", "space_group": "C2/m", "share_of_atoms": 0.786, "formation_energy_eV_per_atom": -1.663, "structure_is_from": "Alexandria"}, {"formula": "ZrS2", "space_group": "P-3m1", "share_of_atoms": 0.214, "formation_energy_eV_per_atom": -1.796, "structure_is_from": "the Materials Project"}], "energy_above_that_mixture_meV_per_atom": 14}, "structure": {"cell": {"a": 7.426, "c": 24.452}, "sites": [["Rb", "3a", 0, 0, 0], ["Rb", "3a", 0, 0, 0.3473], ["Mn", "3a", 0, 0, 0.504], ["Zr", "9b", 0.1645, 0.8355, 0.8325], ["S", "3a", 0, 0, 0.2224], ["S", "3a", 0, 0, 0.7719], ["S", "9b", 0.165, 0.835, 0.1084], ["S", "9b", 0.1696, 0.8304, 0.5585]], "relaxed_in": "r²SCAN+rVV10", "before_relaxation": {"source": "a calculated one from the Alexandria database", "space_group": "R3m", "cell": {"a": 7.47, "c": 24.808}, "sites": [["Rb", "3a", 0, 0, 0], ["Rb", "3a", 0, 0, 0.3483], ["Mn", "3a", 0, 0, 0.504], ["Zr", "9b", 0.1645, 0.8355, 0.8329], ["S", "3a", 0, 0, 0.223], ["S", "3a", 0, 0, 0.773], ["S", "9b", 0.1653, 0.8347, 0.1092], ["S", "9b", 0.1687, 0.8313, 0.558]]}}, "notes_on_the_results": {"notes": ["Through its 6 S, Mn shares edges with 6 Zr. Through its 6 S, Zr shares edges with 2 Mn and 4 Zr. That count leaves out Rb.", "The formation energy is relative to bcc Rb, antiferromagnetic δ-Mn (lower in r²SCAN+rVV10 than its usual form), ω-Zr (lower in r²SCAN+rVV10 than its usual form) and orthorhombic S₈.", "The relaxed crystal is itself among the listed phases, one from Alexandria."], "on_the_method": {"known_error": "On compounds with a large volume per atom in our tests, it missed measured formation enthalpies by 0.06 eV per atom and volumes by 1.7% on average. Its competing phases and elements may have used any of our builds. Put on one zero, their energies agreed within 0.13 meV per atom in nine of ten, but about one magnetic run in fifty ended in another state."}}, "run_times": {"relaxation_and_ground_state": ["The learned potential PET-OMat, first guess at the structure, which DFT may not use (14 atoms): 10 s on 4 vCPUs (AMD EPYC).", "r²SCAN+rVV10 single point, 2 runs (14 atoms, spin-polarised): 17 s (25 k-points) and 38 s (4×4×4 k-mesh, light settings) on 4 vCPUs (Intel Xeon).", "r²SCAN+rVV10 single point, 6 runs (spin-polarised): from 16 s (28 atoms, 32 k-points, light settings) to 57 s (28 atoms, 64 k-points) on 16 vCPUs, summing to 2.6 min.", "r²SCAN+rVV10 relaxation (14 atoms, 4×4×4 k-mesh, spin-polarised, 5 steps): 20 s on 16 vCPUs (Intel Xeon).", "r²SCAN+rVV10 single point with band energies, 2 runs (28 atoms, 64 k-points, spin-polarised): 88 s (bands at 28 k-points) and 2.3 min (bands at 74 k-points) on 16 vCPUs.", "Together these used 1.9 vCPU-hours."]}}